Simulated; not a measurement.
{"series": "A radical breaks one of a surface atom's bonds (the etchant: F; the surface: Ge(110), with one F on each top Ge atom; the site: 1; the atom's end groups: F₂; the atom's bonds to the solid: 2; the atom that the radical attacks: the reacting one; the earlier steps: 1 × F₂; the kind of bond: one to the solid)", "what_changes": "the bond", "about": "These values are gathered from the members' own records, and the series may have further members that aren't given here. A pair of members is compared in the methods that have both. The methods disagree on it if two put it in opposite orders, each by more than any stated margin, and it's otherwise too close to tell if one is within that margin. Signs are counted likewise. A percentage is null where the mean size is within the margin. Agreement between methods doesn't show that they're right.", "quantities": [{"quantity": "the largest rise on the whole way from the reactants to the products, any desorption included, in eV", "methods_and_checks": ["Plane-wave PAW DFT on slabs in the DFT code, with no zero-point terms. A learned potential proposed the structures, r²SCAN+rVV10 converged them, and any other method is a single point on those. For five abstractions of H from silanes and germane by H or Br atoms in the gas, whose measured activation energies are 0.03 to 0.22 eV, r²SCAN+rVV10 and HSE06-D3(BJ) gave no barrier, and CCSD(T) on r²SCAN+rVV10's paths was 67% too low, so all missed our mark. The highest step of one atom's removal didn't predict the measured activation energies of eight whole etches of Si and SiO₂, and missed our mark. Three of those, all by halogens or their atoms, had a stage for which no path to a stable product was found, and the other five were off by 0.8 eV on average (about 80%). RPBE has no dispersion term, so can put a state that dispersion binds, as it does a large adsorbed molecule, far too high. The methods' agreement is therefore also counted without it. A value “on a cluster” is a hybrid's on the slab, corrected to the named method on a cluster that is cut from it, and so isn't independent of that hybrid's."], "members": [{"member": "to *Ge (a back bond)", "note": "No saddle was found. Its own record lists a doubt. A search for the etchant's first reaction there has a record of its own. Earlier steps pressed their atoms into a tight place, and the value includes the relief of any strain there. Its path was found by leading the etchant in along one line, and a free one may react elsewhere first.", "r²SCAN+rVV10": 0.0}, {"member": "to *GeF (a chain bond)", "note": "No saddle was found. Its own record lists a doubt. A search for the etchant's first reaction there has a record of its own. Earlier steps pressed their atoms into a tight place, and the value includes the relief of any strain there. Its path was found by leading the etchant in along one line, and a free one may react elsewhere first.", "r²SCAN+rVV10": 0.0}]}, {"quantity": "the reaction energy, in eV", "methods_and_checks": ["Plane-wave PAW DFT on slabs in the DFT code, with no zero-point terms. A learned potential proposed the structures, r²SCAN+rVV10 converged them, and any other method is a single point on those. For five abstractions of H from silanes and germane by H or Br atoms in the gas, whose measured activation energies are 0.03 to 0.22 eV, r²SCAN+rVV10 and HSE06-D3(BJ) gave no barrier, and CCSD(T) on r²SCAN+rVV10's paths was 67% too low, so all missed our mark. The highest step of one atom's removal didn't predict the measured activation energies of eight whole etches of Si and SiO₂, and missed our mark. Three of those, all by halogens or their atoms, had a stage for which no path to a stable product was found, and the other five were off by 0.8 eV on average (about 80%). RPBE has no dispersion term, so can put a state that dispersion binds, as it does a large adsorbed molecule, far too high. The methods' agreement is therefore also counted without it. A value “on a cluster” is a hybrid's on the slab, corrected to the named method on a cluster that is cut from it, and so isn't independent of that hybrid's."], "members": [{"member": "to *Ge (a back bond)", "note": "Its own record lists a doubt. A search for the etchant's first reaction there has a record of its own. Earlier steps pressed their atoms into a tight place, and the value includes the relief of any strain there. It's to the lowest product found. The path's own is -3.50 eV in r²SCAN+rVV10.", "r²SCAN+rVV10": -3.64, "HSE06-D3(BJ)": -3.49, "rev-vdW-DF2": -3.89, "RPBE": -3.69, "ωB97M-V on a cluster": -3.62}, {"member": "to *GeF (a chain bond)", "note": "Its own record lists a doubt. A search for the etchant's first reaction there has a record of its own. Earlier steps pressed their atoms into a tight place, and the value includes the relief of any strain there. It's to the lowest product found. The path's own is -3.31 eV in r²SCAN+rVV10.", "r²SCAN+rVV10": -3.38, "HSE06-D3(BJ)": -3.08, "rev-vdW-DF2": -3.56, "RPBE": -2.88}], "agreement": {"margin": 0.03, "all methods but RPBE and ωB97M-V on a cluster": {"on_each_member's_sign": {"agree": 2, "disagree": 0}, "on_each_pair's_order": {"agree": 1, "disagree": 0}}, "all methods": {"on_each_member's_sign": {"agree": 2, "disagree": 0}, "on_each_pair's_order": {"agree": 1, "disagree": 0}}, "HSE06-D3(BJ) against r²SCAN+rVV10": {"on_each_member's_sign": {"agree": 2, "disagree": 0}, "on_each_pair's_order": {"agree": 1, "disagree": 0}, "mean_difference": 0.225, "mean_absolute_difference_as_percent_of_the_mean_size": 6.4, "mean_absolute_difference_in_changes_between_members_as_percent_of_their_mean_size": 57.7}, "rev-vdW-DF2 against r²SCAN+rVV10": {"on_each_member's_sign": {"agree": 2, "disagree": 0}, "on_each_pair's_order": {"agree": 1, "disagree": 0}, "mean_difference": -0.215, "mean_absolute_difference_as_percent_of_the_mean_size": 6.1, "mean_absolute_difference_in_changes_between_members_as_percent_of_their_mean_size": 26.9}, "RPBE against r²SCAN+rVV10": {"on_each_member's_sign": {"agree": 2, "disagree": 0}, "on_each_pair's_order": {"agree": 1, "disagree": 0}, "mean_difference": 0.225, "mean_absolute_difference_as_percent_of_the_mean_size": 7.8, "mean_absolute_difference_in_changes_between_members_as_percent_of_their_mean_size": 211.5}}}]}